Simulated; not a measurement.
{"formula": "Fe3RhPt2", "space_group": "P4/mmm", "property": "electric field gradients and quadrupole couplings", "method": {"name": "r²SCAN", "program": "dft", "known_error": "These runs use the DFT code's usual PAW data, as the ground state did."}, "notes": ["The gradients are for atoms at rest. Vzz is the tensor's principal value of largest size. A site's number counts its element's sites in the structure's order.", "Spin–orbit coupling is left out, which can move the gradients at and beside Pt. In our tests it moved some heavy elements' by next to nothing, and Bi's in Bi₂Se₃ by over half.", "We haven't compared a gradient at Pt with measurement, so the known error doesn't cover it.", "The gradients are those of the magnetic state, whose order, uneven filling of the orbitals or slight distortion can give a site a gradient or an asymmetry that the structure's symmetry forbids. Where it makes a site's atoms differ, the largest is given.", "The remaining notes are on the crystal's structure and ground state.", "r²SCAN puts the magnetic metals Cr, Fe and Co too low in energy beside many of their compounds, so one that has been made can seem unstable, most of all where that element is among its competing phases.", "r²SCAN can give a metal moments that are too large, or that the real one lacks, and can choose the wrong order."], "caution": "Some of these results are doubtful; see the notes after them.", "structure": {"cell": {"a": 2.78, "c": 10.607}, "sites": [["Fe", "1a", 0, 0, 0], ["Fe", "2g", 0, 0, 0.341], ["Rh", "1d", 0.5, 0.5, 0.5], ["Pt", "2h", 0.5, 0.5, 0.1689]], "relaxed_in": "r²SCAN", "starting_structure": "a calculated one from the Alexandria database"}, "values": {"sites": {"Fe1": {"Vzz_1e21_V_per_m2": 1.21, "asymmetry": 0.0}, "Fe2": {"Vzz_1e21_V_per_m2": -0.26, "asymmetry": 0.0}, "Rh": {"Vzz_1e21_V_per_m2": 1.31, "asymmetry": 0.0}, "Pt": {"Vzz_1e21_V_per_m2": 4.38, "asymmetry": 0.0, "Vzz_axis": "along c"}}}, "ground_state": {"method": "r²SCAN", "program": "dft", "energy_above_hull_meV_per_atom": 31, "magnetic_order": "antiferromagnetic", "kind_of_order_is_decided_in_this_method": false}, "notes_on_the_results": {"notes": ["By Löwdin's projections in the DFT code, Pt's d orbitals hold 9.05 electrons, and dxy + dx²−y² − (dxz + dyz)/2 − dz² is −0.05, with z along the axis of Vzz. These counts move charge from anions to cations, so they compare only between sites with like neighbours, and to about 0.03 electron. A positive imbalance makes Vzz more positive, but uneven p orbitals, which aren't counted, often outweigh it.", "The gradient at Pt is what is left of large parts that cancel.", "At Fe1, Fe2 and Rh, a coarser mesh of k-points may change the gradient by up to a quarter, or by 0.04 × 10²¹ V/m² where it is small.", "The remaining notes are on the crystal's structure and ground state.", "Against the structure on which the magnetic orders were first compared, the lowest one's relaxation shifts atoms by up to 0.05 Å."]}, "run_times": {"this_property": ["r²SCAN single point with electric field gradients (12 atoms, 1,152 k-points, spin-polarised): 39 s on 16 vCPUs (Intel Xeon).", "r²SCAN single point with electric field gradients on a coarser k-mesh as a check (12 atoms, 675 k-points, spin-polarised): 98 s on 4 vCPUs (Intel Xeon).", "r²SCAN single point (12 atoms, 675 k-points, spin-polarised): 24 s on 16 vCPUs (AMD EPYC).", "Together these used 23 vCPU-minutes."]}}